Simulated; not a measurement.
{"formula": "InP", "space_group": "F-43m", "property": "point defect", "of": {"defect": "Ta on In's site"}, "method": {"name": "r²SCAN+rVV10 supercell at one k-point, searched from several starting structures in PBEsol, corrected for its size, and set against HSE06's band edges, with the energies of the states that are stable or nearly so from a larger supercell of 128 atoms", "program": "VASP 6.6.1, with our DFT code for the band edges and the permittivity, and pydefect 0.10.1 for the correction", "known_error": "Twenty-nine levels of Ti to Cu, nearly all in tetrahedral semiconductors, were 0.2 eV from measured ones on average, but both in gaps of over 3.5 eV were 0.8 too high; formation energies were 0.5 eV off for Schottky and Frenkel pairs, nearly all in halides, and a like calculation of neutral oxygen vacancies was 0.8 eV off; those tests had no larger supercell and no 4d or 5d guest."}, "notes": ["Charges from +2 to −4 were calculated, in a supercell of 54 atoms whose images lie 12.5 Å apart. There, at one mean-value k-point, away from Γ, VASP relaxed 29 defect structures with PBEsol, and then, with r²SCAN+rVV10, the best at each charge that the defect held. A relaxation stops, often at its first step in the second functional, once it is predicted to gain under 4 meV more in the first or 8 meV in the second, and that gain is counted. One that runs out of steps may have up to 50 meV left. The size correction (after Kumagai and Oba) uses a static permittivity of 12.5.", "Where Ta has a partly filled d or f shell, its levels are less sure, since r²SCAN misplaces such a shell.", "Each charge's spin was chosen at a k-point that splits degenerate levels, and in PBEsol unless another came close there, so a higher one may be the true one. Only the nearest neighbours are listed, so longer bonds may be left out.", "Spin–orbit coupling is left out, though it is strong in the 5d shell of Ta, so any level or spin that involves that shell is less sure."], "caution": "Some of these results are doubtful; see the notes after them.", "structure": {"cell": {"a": 5.886}, "sites": [["In", "4a", 0, 0, 0], ["P", "4c", 0.25, 0.25, 0.25]], "relaxed_in": "r²SCAN+rVV10", "starting_structure": "a measured one from the Crystallography Open Database"}, "values": {"host_band_gap_eV": 1.42, "stable_charges": [2, 1, 0], "transition_levels": [{"charges": "+2/+1", "above_valence_band_eV": 0.57, "below_conduction_band_eV": 0.85}, {"charges": "+1/0", "above_valence_band_eV": 0.91, "below_conduction_band_eV": 0.5}], "formation_energy_with_fermi_level_at_valence_band_top_eV": {"+2": 1.36, "+1": 1.93, "0": 2.84, "-1": 4.78}, "formation_energy_with_fermi_level_in_mid_gap_eV": 2.64, "growth_for_these_energies": {"favours_the_defect": "most", "chemical_potentials_from_elements_at_0_K_eV": {"Ta": -1.86, "In": -0.48}, "in_equilibrium_with": ["solid TaP from the Materials Project"]}, "unpaired_electrons": {"+2": 0, "+1": 1, "0": 2}, "capture_of_a_carrier": {"charge_before": 2, "captures": "electron", "zero_phonon_line_eV": 0.85, "relaxation_energy_eV": 0.13, "mean_phonon_energy_meV": 27, "huang_rhys_factor": 5.0, "classical_barrier_to_nonradiative_capture_eV": 0.95, "emission_peak_if_radiative_eV": 0.71, "emission_width_at_300_K_eV": 0.21}}, "ground_state": {"method": "r²SCAN+rVV10", "program": "our DFT code", "energy_above_hull_meV_per_atom": 0, "magnetic_order": "none"}, "notes_on_the_results": {"notes": ["Aligned by the mean electrostatic potential, HSE06's valence-band top lies 0.23 eV below r²SCAN+rVV10's, and its conduction-band bottom 0.12 eV above r²SCAN+rVV10's, whose gap is 1.06 eV with the supercell's settings. Unless it is said below, a deep level stays put while those edges move, so its depth changes by that edge's shift.", "With r²SCAN+rVV10, VASP also relaxed the states that are stable or nearly so in a larger supercell, of 128 atoms whose images lie 16.6 Å apart, and corrected them likewise. That changed their energies by −0.03 eV at +2, 0.00 eV at +1 and +0.02 eV at 0. The results include those changes, while the structures, the relaxation that follows a capture and any other state's energy are the first cell's. Counting from the valence-band top, the first cell alone gave (+2/+1) at 0.54 eV; (+1/0) at 0.90 eV.", "At a charge of +2, it has 4 P at 2.42 Å, where In had 4 P at 2.55 Å. At a charge of +1, with one unpaired electron and 72% of the atoms' spin on one Ta, it has 4 P at 2.44 Å, where In had 4 P at 2.55 Å. At a charge of 0, with two unpaired electrons and 71% of the atoms' spin on one Ta, it has 4 P at 2.45 Å, where In had 4 P at 2.55 Å.", "At a charge of +2 the defect can capture an electron from the conduction-band bottom, which frees 0.85 eV. The atoms then move, by 1.4 amu^½ Å in mass-weighted distance, and give 0.13 eV to phonons, so the emission peaks at 0.71 eV. Of that relaxation, 0.03 eV is the correction for the cell's size, mostly for the ions' polarisation beyond it. The motion and its forces are only those within the cell. By the forces that set off that motion, the phonons' mean energy is 27 meV, and so the Huang–Rhys factor is 5.0. That makes the band 0.14 eV wide at half its height in the cold, and 0.21 eV at 300 K. The two states' parabolas cross 0.95 eV up, which is the classical barrier to capture without light. Any error in HSE06's gap passes into these energies. Stiff modes rule the phonons' mean energy, so the Huang–Rhys factor is a lower bound. This isn't the light of a transition within Ta's own d or f shells, which wasn't calculated. In our tests in GaN, this method's emission peaks were 0.15 to 0.9 eV too low.", "With the Fermi level at the valence-band top, the formation energy is 7.09 eV at a charge of −2, 9.96 eV at −3 and 12.86 eV at −4. By these runs those charges are never stable, and in a larger cell the defect may not keep them.", "The functionals r²SCAN+rVV10, HSE06 and DD-RSH-CAM agree that this defect can turn positive (a donor level), and that it is stable at a charge of +2, +1 and 0. A level counts here however deep it is, and needn't dope the crystal. Of the levels that can be compared, (+1/0) differs most: r²SCAN+rVV10, HSE06 and DD-RSH-CAM put it 64%, 68% and 66% of the way up their gaps, and differ by 4% of the gap. These results aren't independent: each hybrid starts from r²SCAN+rVV10's structures and spins and tries no other charge, and r²SCAN+rVV10 takes HSE06's band edges.", "Across a series of dopants on In's site in this crystal, r²SCAN+rVV10, HSE06 and DD-RSH-CAM mostly agree on the trend of the levels that all three give as values. Among 12 dopants, 31 pairs of those levels have the same charges and lie at least 5% of the gap apart in some functional, and all three put 28 of these pairs in the same order. That leaves out any level that one of them doesn't settle, on which they may agree less. On whether a dopant can turn positive, negative, both or neither anywhere in the gap, they agree for 19 of the 21 whose stable charges all three give.", "The remaining notes are on the crystal's structure and ground state.", "At its size, the gap in r²SCAN+rVV10 is typically 20 to 40% too narrow, by our tests, and can be under half the real one."]}, "run_times": {"this_property": ["Our DFT code, r²SCAN single point, 2 runs (2 atoms): 2 s (6×6×6 k-mesh) and 3 s (9×9×9 k-mesh) on 4 vCPUs (Intel Xeon).", "Our DFT code, r²SCAN single point with band energies, 3 runs (2 atoms): from 4 s (7×7×7 k-mesh, bands at 4 k-points) to 7 s (6×6×6 k-mesh, bands at 45 k-points) on 4 vCPUs, summing to 17 s.", "Our DFT code, HSE06 single point with band energies (2 atoms, 7×7×7 k-mesh, bands at 2 k-points): 11 s on 16 vCPUs (AMD EPYC).", "Our DFT code, r²SCAN DFPT Γ-point phonons, permittivity and Born charges with their ground state (2 atoms, 432 k-points, 2,000-point k-mesh for the density and further k-points of its own for the field's response): 14 s on 4 vCPUs (AMD EPYC).", "pydefect, finite-size charge corrections, 34 runs: 2 to 4 s each on 4 vCPUs (AMD EPYC), summing to 91 s.", "Its runs, timed or not, include those on the perfect crystal, and any on an element, but not those behind its hull of competing phases."]}}